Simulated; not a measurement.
{"film": "amorphous Ga–Zn oxide (Ga:Zn = 1:5)", "defect": "one added H", "method": "Plane-wave PAW DFT in VASP 6.6.1, with the potentials In_d, Ga_d_GW, Zn, O and H, at 450 eV, in a periodic amorphous cell of about 72 metal atoms, made self-consistent at the one k-point (¼, ¼, ¼). Each run begins with a rough one in PBEsol, which in a charged cell gives a BRMIX warning, as it starts from neutral atoms. Every run is a single point at a structure that r²SCAN relaxed in our DFT code, in a cell that a learned potential had quenched. A defect's structure is a minimum from a search about one site. It needn't be the lowest there, nor its charge the stable one. The cell has one defect for about 100 O, and a uniform background cancels any charge. Its O are matched to the perfect film's by the least movement, which also names any vacant site, and a distance from the defect is from the nearest of that site and its H. r²SCAN and LAK are meta-GGAs, and HSE06 is a screened hybrid. A shift is a core electron's binding energy, as XPS sees it, less its element's mean in the perfect cell. An initial-state shift has no hole, and is that of the depth of r²SCAN's 1s level, for the metals too. A shift with the hole comes from the cost in total energy of taking an electron from one atom's O 1s, In 3d, Ga 2p or Zn 2p shell and out of the cell, while the valence electrons relax, without spin, and the atoms and the other core electrons are held. That cost less the 1s level's depth is set against its mean over eight O, or two atoms of that metal, drawn at random from the perfect cell, and the difference is added to the initial-state shift. A defect's cell is aligned with the perfect one on the levels of the half of the atoms that lie furthest from the defect. The atoms described are any hydroxyl's O, the nearest metal to any H on metal and, where electrons are trapped, the nearby metal or pair of metals whose spheres gain most s electrons in r²SCAN. Beside an H, those must also match the metals that hold the electrons in our DFT code. If that leaves no O or no metal, the most changed one is added, which is that within 4 Å whose 1s level the defect moves most, up or down. In, Ga and Zn count as bonded to O within 2.65, 2.35 and 2.5 Å, and to H within 2.45, 2.2 and 2.25, and H to O within 1.3.", "film's_making": "The film is modelled by 7 cubic, periodic and stoichiometric cells of 150 atoms, with no surface and no hydrogen of their own. A learned potential cooled each from a melt, at 30 K/ps from 1,900 to 700 K, at no pressure. Most compositions were cooled more slowly, but those like this one then tend to crystallise. 1 more of this film's cells was dropped for beginning to crystallise. r²SCAN relaxed the cells to zero pressure, though a cube keeps a shear stress of about 1 GPa, and aged them: it put a vacancy (neutral, and +2) or a proton at each O, or a hydride beside each metal atom, relaxed, undid that and relaxed again, and kept any form that was over 0.04 eV lower with no O–O or metal–metal bond. A wider search can still find lower ones. A sputtered or ALD film isn't made so, and its structure may differ.", "known_errors": "An initial-state shift can have the wrong sign beside a defect: in our first 450 or so defects, r²SCAN's hole added 0.4 to 1.0 eV at a hydroxyl, and took 0.3 to 1.0 eV from a metal with trapped electrons, 0.2 ± 0.1 from a hydride's metal and 0.1 ± 0.2 from an O beside a vacancy. Beside a charged defect that was alone, with no free carriers, the shifts would be roughly 0.2 eV higher for each positive charge and lower for each negative one, which can be 100% of them, and that isn't added. The few drawn atoms leave the zero of the shifts with a hole unsure by about 0.04 eV, or 8% of a shift of 0.5 eV. In five defects' cells, a cutoff of 600 eV or four k-points moved r²SCAN's shifts by at most 0.01 eV, or 2% of their mean size. Between gases, such shifts were within about 5% of those of PySCF with all electrons, though each metal had only two or three gases. No larger cell was tried, and no second code has repeated a film.", "lab_check": "Against hydroxyls' measured O 1s shifts in eight crystalline hydroxides and oxyhydroxides, r²SCAN's were 14% (0.16 eV) off on average, mostly too small, which passes our bar of 25%. LAK's and HSE06's were 12% off. In amorphous InGaZnO₄, ZnGa₂O₄ and ZnAl₂O₄, seven separations of O 1s from a metal's line, less the same in that metal's own oxide, were 92% (0.23 eV) off in r²SCAN, which misses that bar, though the sources themselves scatter by 0.1 to 0.3 eV. The shifts of metal–metal bonds in GaSe and InSe had the right sign and were 33% too small, but are too few for a test. No shift at a vacancy or a hydride was checked.", "series": "XPS shifts: added H atoms in amorphous Ga–Zn oxide (Ga:Zn = 1:5)", "cell": {"name": "cell 4, site 130", "atoms_with_no_defect": "Ga12 Zn60 O78", "side_Å": 12.46, "film's_density_g/cm³": 5.27}, "charge": "−1", "hydrogen_is": "H on metal", "atoms_within_4_Å_of_the_defect_or_described_below,_by_their_numbers_in_this_cell,_xyz_in_Å": "H 150: 0.00 0.00 0.00; Zn 18: 1.40 -0.51 0.76; Zn 59: -0.33 1.39 -1.09; O 113: -2.14 1.58 0.48; O 100: 2.79 0.60 -0.07; O 132: 1.51 -2.45 0.39; Zn 12: 0.88 -2.41 -1.45; Zn 21: -2.78 -0.21 0.97; O 115: 0.24 2.97 -0.20; O 104: 1.22 1.40 -2.43; Ga 0: -0.82 2.69 1.23; O 84: -0.64 -1.74 -2.46; O 99: -1.49 0.96 -2.62; Zn 34: -2.36 -0.60 -2.07; Zn 32: 0.20 -0.15 -3.24; O 130: 2.01 -0.35 2.65; O 135: -0.13 1.93 2.75; Ga 7: 2.78 0.58 -1.90; O 103: -3.11 -1.39 -0.50; O 122: 2.15 -1.12 -2.46; O 92: -0.78 -3.89 -0.21", "about_this_form": ["This form came from a search for H on metal, which usually isn't the lowest at this charge: in r²SCAN a hydroxyl beside a metal–metal bond is often lower."], "atoms": [{"line": "O 1s of atom 104", "is": "the most changed O within 4 Å", "neighbours_(and_how_many_O_each_metal_has)": "Ga at 1.84 Å (4 O), Zn at 1.93 Å (4 O), Zn at 2.03 Å (5 O), Zn at 2.04 Å (4 O)", "from_the_defect_Å": 3.05, "in_the_perfect_film": "Ga at 1.83 Å (4 O), Zn at 1.92 Å (4 O), Zn at 1.97 Å (5 O), Zn at 2.34 Å (5 O)", "moved_from_there_Å": 0.28, "initial-state_shift_in_r²SCAN_eV": -0.03, "of_which_the_change_from_the_perfect_film_eV": 0.43, "shift_with_the_hole_eV": {"r²SCAN": 0.15, "LAK": 0.14, "HSE06": 0.15}}, {"line": "Zn 2p of atom 18", "is": "the nearest metal to an H on metal", "neighbours": "O at 1.96, 1.98 and 1.99 Å; H at 1.67 Å; nearest metal Zn at 2.96 Å", "from_the_defect_Å": 1.67, "in_the_perfect_film": "O at 1.84, 1.88, 1.96 and 2.46 Å; nearest metal Ga at 2.85 Å", "moved_from_there_Å": 0.88, "initial-state_shift_in_r²SCAN_eV": 0.52, "of_which_the_change_from_the_perfect_film_eV": 0.11, "shift_with_the_hole_eV": {"r²SCAN": 0.35, "LAK": 0.33, "HSE06": 0.35}}], "other_atoms_within_4_Å": {"columns": "the atom (and its neighbours), its distance from the defect in Å, its initial-state shift in r²SCAN, and the change in that from the perfect film, in eV", "rows": ["Zn 59 (4 O and 1 H, was 5 O) 1.80 0.23 0.22", "O 113 (GaZn3) 2.71 0.13 -0.24", "O 100 (Ga2Zn) 2.86 0.05 -0.08", "O 132 (GaZn3, was Zn3) 2.90 0.05 0.24", "Zn 12 (4 O) 2.95 -0.16 0.25", "Zn 21 (4 O) 2.96 -0.01 -0.17", "O 115 (GaZn2) 2.99 -0.44 0.07", "Ga 0 (4 O) 3.07 -0.24 -0.09", "O 84 (Zn4) 3.08 -0.28 0.07", "O 99 (Zn4) 3.17 0.06 0.10", "Zn 34 (4 O) 3.20 -0.05 0.07", "Zn 32 (5 O) 3.25 -0.20 0.38", "O 130 (GaZn3) 3.34 0.59 0.15", "O 135 (GaZn2) 3.36 -0.05 -0.12", "Ga 7 (4 O) 3.41 0.10 0.14", "O 103 (Zn4) 3.44 0.11 -0.03", "O 122 (Ga2Zn2) 3.45 0.28 0.23", "O 92 (Ga2Zn) 3.98 0.34 -0.05"]}, "initial-state_shifts_in_r²SCAN_of_the_cell's_78_O": {"mean_change_from_the_perfect_film_of_the_12_within_4_Å_eV": 0.07, "greatest_eV": {"here": 1.01, "at_the_same_sites_in_the_perfect_film": 0.91}, "number_over_+0.8_eV": {"here": 1, "at_the_same_sites_in_the_perfect_film": 1}}, "rough_addition_to_the_shifts_beside_the_defect_if_it_were_alone,_with_no_background_or_free_carriers,_as_a_point_charge_in_the_film's_calculated_static_permittivity_eV": -0.24, "mean_seconds_for_one_hole_on_16_vCPUs,_with_the_last_two_starting_from_r²SCAN's_orbitals": {"the start in PBEsol": 198, "r²SCAN": 299, "LAK": 368, "HSE06": 2422}, "run_times": ["r²SCAN ground state, with core levels and field gradients, in VASP, 2 runs (150 to 151 atoms): 371 to 489 s each on 16 vCPUs (AMD EPYC).", "single points with a core hole in r²SCAN, then LAK, then HSE06, in VASP, 2 runs (151 atoms): 2,678 to 3,900 s each on 16 vCPUs (AMD EPYC).", "LAK ground state, with core levels and field gradients, in VASP (151 atoms): 620 s on 16 vCPUs (AMD EPYC).", "HSE06 ground state, with core levels and field gradients, in VASP (151 atoms): 2,278 s on 16 vCPUs (AMD EPYC)."]}